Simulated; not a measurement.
{"formula": "YIrH3", "space_group": "Cmcm", "property": "electric field gradients and quadrupole couplings", "method": {"name": "r²SCAN", "program": "dft", "known_error": "These runs use's own PAW data, which differ from the ground state's."}, "notes": ["The gradients are for atoms at rest. Vzz is the tensor's principal value of largest size. A coupling is the size of eQVzz/h, for the isotope's tabulated quadrupole moment Q (Stone, IAEA, INDC(NDS)-0833, 2021). A site's number counts its element's sites in the structure's order.", "Spin–orbit coupling is left out, which can move the gradients at and beside Ir. In our tests it moved some heavy elements' by next to nothing, and Bi's in Bi₂Se₃ by over half.", "Our tests had no ²H."], "caution": "Some of these results are doubtful; see the notes after them.", "values": {"sites": {"Y": {"Vzz_1e21_V_per_m2": 3.17, "asymmetry": 0.63}, "Ir": {"Vzz_1e21_V_per_m2": 21.1, "asymmetry": 0.03, "Vzz_axis": "along a", "isotope": "191Ir", "quadrupole_coupling_size_MHz": 417, "highest_NQR_line_MHz": 208}, "H1": {"Vzz_1e21_V_per_m2": -0.19, "asymmetry": 0.1, "isotope": "2H", "quadrupole_coupling_size_MHz": 0.013, "highest_NQR_line_MHz": 0.01}, "H2": {"Vzz_1e21_V_per_m2": 1.01, "asymmetry": 0.01, "isotope": "2H", "quadrupole_coupling_size_MHz": 0.07, "highest_NQR_line_MHz": 0.052}}}, "structure": {"cell": {"a": 3.84, "b": 11.342, "c": 4.647}, "sites": [["Y", "4c", 0, 0.1254, 0.25], ["Ir", "4c", 0, 0.4168, 0.25], ["H", "4c", 0, 0.9159, 0.25], ["H", "8f", 0, 0.3129, 0.5011]], "relaxed_in": "r²SCAN", "starting_structure": "a calculated one from the Alexandria database"}, "ground_state": {"method": "r²SCAN", "program": "dft", "energy_above_hull_meV_per_atom": 0, "magnetic_order": "none"}, "notes_on_the_results": {"notes": ["By Löwdin's projections in the DFT code, Ir's d orbitals hold 8.05 electrons, and dxy + dx²−y² − (dxz + dyz)/2 − dz² is −0.16, with z along the axis of Vzz. These counts move charge from anions to cations, so they compare only between sites with like neighbours, and to about 0.03 electron. A positive imbalance makes Vzz more positive, but uneven p orbitals, which aren't counted, often outweigh it.", "The gradient at Ir is less sure than the known error says.", "At Y, H1 and H2, a coarser mesh of k-points may change the gradient by up to a quarter, or by 0.04 × 10²¹ V/m² where it is small."]}, "run_times": {"this_property": ["r²SCAN single point with electric field gradients (10 atoms, 3,900 k-points): 1.8 min on 4 vCPUs (Intel Xeon).", "r²SCAN single point with electric field gradients on a coarser k-mesh as a check (10 atoms, 1,920 k-points): 45 s on 4 vCPUs (Intel Xeon).", "r²SCAN single point (10 atoms, 864 k-points): 10 s on 4 vCPUs (AMD EPYC).", "Together these used 11 vCPU-minutes."]}}